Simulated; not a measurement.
{"formula": "CaGe4O9", "space_group": "C2", "property": "point defect", "of": {"defect": "interstitial Ge"}, "method": {"name": "r²SCAN supercell at one k-point, searched from several starting structures in PBEsol, corrected for its size, and set against HSE06's band edges", "program": "VASP 6.6.1, with our DFT code for the band edges and the permittivity, and pydefect 0.10.1 for the correction", "known_error": "This sort of defect wasn't checked systematically, but donors' levels deeper than 0.1 eV were 0.4 eV from measured ones on average, and anion vacancies' 0.6 eV; formation energies were 0.5 eV off for Schottky and Frenkel pairs, nearly all in halides, and a like calculation of neutral oxygen vacancies was 0.8 eV off."}, "notes": ["Charges from +4 to −2 were calculated, in a supercell of 70 atoms whose images lie 10.1 Å apart. There, at one mean-value k-point, away from Γ, VASP relaxed 27 defect structures with PBEsol, and then, with r²SCAN, the best at each charge that the defect held. A relaxation stops, often at its first step in the second functional, once it is predicted to gain under 4 meV more in the first or 8 meV in the second, and that gain is counted. One that runs out of steps may have up to 50 meV left. The size correction (after Kumagai and Oba) uses a static permittivity of 11.2 to 12.0 by axis.", "The remaining notes are on the crystal's structure and ground state.", "The gap in r²SCAN is typically 20 to 30% too narrow, by our tests."], "caution": "Some of these results are doubtful; see the notes after them.", "structure": {"cell": {"a": 7.208, "b": 11.119, "c": 4.715, "beta": 116.13}, "sites": [["Ca", "2a", 0, 0, 0], ["Ge", "2a", 0, 0.6865, 0], ["Ge", "2b", 0, 0.5105, 0.5], ["Ge", "4c", 0.2249, 0.286, 0.3173], ["O", "2a", 0, 0.2295, 0], ["O", "4c", 0.1051, 0.8168, 0.8467], ["O", "4c", 0.1441, 0.5718, 0.8755], ["O", "4c", 0.2017, 0.4211, 0.4918], ["O", "4c", 0.2218, 0.6731, 0.4023]], "relaxed_in": "r²SCAN", "starting_structure": "a calculated one from the Open Quantum Materials Database"}, "values": {"host_band_gap_eV": 5.17, "stable_charges": null, "transition_levels": [{"charges": "+4/+2", "above_valence_band_eV": 1.53, "below_conduction_band_eV": 3.64}, {"charges": "+2/+1", "above_valence_band_eV": 4.12, "below_conduction_band_eV": 1.04}, {"charges": "+1/0", "above_valence_band_eV": null, "below_conduction_band_eV": null}, {"charges": "0/-2", "above_valence_band_eV": null, "below_conduction_band_eV": null}], "formation_energy_with_fermi_level_at_valence_band_top_eV": {"+4": -8.34, "+3": -6.45, "+2": -5.27, "+1": -1.15, "0": null, "-1": 8.1, "-2": 12.61}, "formation_energy_with_fermi_level_in_mid_gap_eV": -0.11, "growth_for_these_energies": {"favours_the_defect": "most", "chemical_potentials_from_elements_at_0_K_eV": {"Ge": 0.0}, "in_equilibrium_with": ["the phases into which the crystal would decompose, in its place", "elemental Ge"]}, "opposite_growth": {"chemical_potentials_from_elements_at_0_K_eV": {"Ge": -3.25}, "in_equilibrium_with": ["the phases into which the crystal would decompose, in its place", "O₂ gas at 1000 K and 1 bar", "solid GeO₂ from the Materials Project"], "adds_to_formation_energy_eV": 3.25}, "unpaired_electrons": {"+4": 0, "+2": 0, "+1": 1, "0": 0, "-2": 0}, "capture_of_a_carrier": {"charge_before": 4, "captures": "electron", "zero_phonon_line_eV": 3.28, "relaxation_energy_eV": 2.56, "mean_phonon_energy_meV": null, "huang_rhys_factor": null, "classical_barrier_to_nonradiative_capture_eV": null, "emission_peak_if_radiative_eV": null, "emission_width_at_300_K_eV": null}}, "ground_state": {"method": "r²SCAN", "program": "our DFT code", "energy_above_hull_meV_per_atom": 27, "magnetic_order": "none"}, "notes_on_the_results": {"notes": ["Aligned by the mean electrostatic potential, HSE06's valence-band top lies 0.84 eV below r²SCAN's, and its conduction-band bottom 0.33 eV above r²SCAN's, whose gap is 4.00 eV with the supercell's settings. Unless it is said below, a deep level stays put while those edges move, so its depth changes by that edge's shift.", "The level (+4/+2) takes more than one electron at once (negative U), and there the charge +3 lies 0.36 eV higher.", "At a charge of +2, it has 3 O at 1.97 to 2.14 Å, and one Ca atom has moved 1.5 Å away from it. At a charge of +1, with one unpaired electron and 65% of the atoms' spin on one Ge, it has 2 O at 2.08 Å. At a charge of +4, it has 5 O at 1.82 to 1.88 Å. At a charge of −2, it has 2 O at 2.33 Å and 2 Ge at 2.48 Å, and 2 O atoms have moved 0.7 Å away from it.", "At a charge of 0 it or the atoms near it can rearrange, but the best such structure that was found misses being stable by 0.24 eV where it comes nearest: it has 3 O at 2.01 to 2.38 Å.", "These energies put the crystal 27 meV per atom above its competing phases of other formulas, which is within the functional's error, so it is taken as level with them, which narrows the chemical potentials' range or fixes them.", "At a charge of +4 the defect can capture an electron from the conduction-band bottom, which frees 3.28 eV. The atoms then rearrange, by 48.3 amu^½ Å in mass-weighted distance, and give 2.56 eV to phonons, so the emission peaks at 0.71 eV. Of that relaxation, 0.25 eV is the correction for the cell's size, mostly for the ions' polarisation beyond it. The motion and its forces are only those within the cell. An atom moves by 1.5 Å or more, so that distance is too long if a like site lies nearer. By the forces that set off that motion, the phonons' mean energy is 8 meV, and so the Huang–Rhys factor is 317. That makes the band 0.34 eV wide at half its height in the cold, and 0.86 eV at 300 K. The two states' parabolas cross 0.05 eV up, which is the classical barrier to capture without light. Any error in HSE06's gap passes into these energies. This capture is at the level (+4/+3), 1.89 eV above the valence-band top and 3.28 eV below the conduction-band bottom. That isn't among the levels above, since the state at a charge of +3 misses being stable by 0.36 eV where it comes nearest. In that state, with one unpaired electron and 45% of the atoms' spin on one Ge, it has 4 O at 1.85 to 2.15 Å, and one Ca atom has moved 1.6 Å away from it. One pair of parabolas doesn't describe so long a move, so the phonons' energy, the Huang–Rhys factor and the barrier can't be trusted. By these energies so much of what the capture frees goes to phonons that it would hardly give light, so its peak and width are only for information. The electron is taken from its band's edge, though by this method it first traps itself in this crystal, by perhaps 0.19 eV, which would lower the zero-phonon line by as much. In our tests in GaN, this method's emission peaks were 0.15 to 0.9 eV too low.", "At a charge of +2 and −2 at least one starting structure didn't settle, or rearranged the whole cell, and is left out.", "The closed shell at a charge of 0 came out unstable beside a stable open one, from whose structure it wasn't started. So a lower form or spin of it may have been missed, and its energy and levels aren't settled.", "These numbers aren't settled, and are only for information. The charges that came out stable are +4, +2, +1 and −2. With the Fermi level at the valence-band top, the formation energy came out at 3.68 eV at a charge of 0. Counted from the valence-band top, the runs put the level (+1/−2) at 4.59 eV.", "O₂ is taken as no richer than at 1000 K and 1 bar, and all else is at 0 K. With the Fermi level less than 2.64 eV above the valence-band top its energy is below zero, so it would form until it had pushed the Fermi level back.", "The size correction reaches 3.0 eV, so the energy at a charge of +4 and +3 is less sure. Each charge's spin was chosen at a k-point that splits degenerate levels, and in PBEsol unless another came close there, so a higher one may be the true one. Only its likeliest places were calculated, so a lower one may have been missed. Only the nearest neighbours are listed, so longer bonds may be left out. HSE06 often makes so wide a gap too narrow, by a few tenths of an eV or, in the widest, by over 2 eV, so levels may lie further from one edge or both than is given, and one just inside the true gap may be missed. The edges' error also passes into the formation energies of charged states, and of those with a shallow or localised carrier."]}, "run_times": {"this_property": ["Our DFT code, r²SCAN single point (14 atoms, 60 k-points): 13 s on 4 vCPUs (AMD EPYC).", "Our DFT code, HSE06 single point with band energies (14 atoms, 36 k-points, bands at 3 k-points): 48 s on 16 vCPUs (AMD EPYC).", "Our DFT code, r²SCAN single point with band energies (14 atoms, 105 k-points, bands at 4 k-points): 20 s on 4 vCPUs (AMD EPYC).", "Our DFT code, r²SCAN DFPT Γ-point phonons, permittivity and Born charges with their ground state (14 atoms, 60 k-points, further k-points of its own for the field's response): 36 s on 16 vCPUs (AMD EPYC).", "pydefect, finite-size charge corrections, 31 runs: 2 to 3 s each on 4 vCPUs (AMD EPYC), summing to 66 s.", "Its runs, timed or not, include those on the perfect crystal, and any on an element, but not those behind its hull of competing phases."]}}